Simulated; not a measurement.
{"material": "BaSn₀.₂₅Ti₀.₇₅O₃/PbHfO₃ on PbHfO₃(001)", "family": "junctions of perovskite oxides", "design": {"substrate": "PbHfO3", "face": "001", "first": "BaSn0.25Ti0.75O3", "second": "PbHfO3"}, "junction": "BaSn₀.₂₅Ti₀.₇₅O₃/PbHfO₃ on PbHfO₃(001)", "structure": "perovskite", "substrate": "PbHfO₃", "face": "(001)", "method": {"program": "dft", "version": "0.2.0 for most permittivities and relaxations of superlattices", "settings": "PAW at 520 eV. Each layer is relaxed in r²SCAN as a strained bulk crystal. Its band edges are those of a dielectric-dependent hybrid, which is PBE0 with its share of exact exchange set once to the inverse of the layer's electronic permittivity in r²SCAN. r²SCAN adds the shifts from a finer k-mesh and from spin–orbit coupling. The potentials at the atoms of an r²SCAN superlattice line up the two layers, whose middles are held while the interfaces relax, and the barriers are the mean of its two interfaces'."}, "check_against_measurements": {"summary": "The barrier for holes was compared with five measured junctions (Schafranek et al., 2011; Treske et al., 2015; Baniecki et al., 2017; Kim et al., 2019; Hoffmann et al., 2026), which are too few for a verdict. Two of the five are photoemission values that their authors think 0.3 and 0.4 eV too small, and two more junctions were left out since laboratories disagree. Its mean error was 0.58 eV in a value, more than the measured values' mean size of 0.34 eV, and 0.43 eV in a change between two junctions, which beats predicting no change (0.73 eV) only through one of the five. Two barriers calculated as 1.1 eV were measured as 0.16 and 0.30 eV, and one calculated as −0.54 eV as 0.15 eV. HSE06, which hadn't been chosen beforehand, did better on the same five, with 0.37 eV in a value and 0.16 eV in a change. The barrier for electrons did worse than predicting no change, with a mean error of 1.2 eV on six junctions, whose values were derived from valence offsets and gaps, or from tunnelling fits that their authors call underestimates (Kim et al., 2017 and 2019; Cho et al., 2021). Alloys and the gaps are unchecked.", "properties": {"barrier for holes": {"bar": "missed, with too few cases, an error in a change of 0.43 eV, against a bar of 0.35 and 0.73 for predicting no change, and an error in a value of 0.58 eV, against a bar of 0.17", "least_change_taken_as_resolved": "0.75 eV"}}, "failed": {"barrier for electrons": "an error in a change of 0.83 eV, against a bar of 0.13 and 0.27 for predicting no change"}}, "warnings": "An alloy is one small ordered cell, the interfaces are undoped, and the atoms don't vibrate. Whether a layer could be grown, or would relax its strain, separate or take another structure, is untested. Each bulk layer keeps a centre of inversion, so a ferroelectric is calculated unpolarised. The superlattice's free planes can polarise. In five junctions with a titanate, barring their moves in the plane changed the r²SCAN line-up by up to 0.05 eV. Relaxed in the DFT code's r²SCAN, eleven alloys' lattice constants lay from 0.1% below to 0.8% above the interpolated ones, so an alloy's strains can be out by that much. Two B cations in equal amounts are in rock-salt order, whose gap may be far from a random alloy's. The layers share an AO plane at one interface and a BO₂ plane at the other, and the barriers are the mean of the two. Those planes leave no charge even where the cations' valences differ, so any electron gas is left out.", "definitions": "The barrier for electrons is the second layer's conduction edge less the first's, and that for holes is the first's valence edge less the second's. Of the four methods, the last is the result, and the only one that the check against measurements speaks of. The substrate only sets the lattice in the plane. Strain is positive under tension, against a lattice that in an alloy is interpolated linearly between calculated ones.", "barriers_from_the_first_layer_into_the_second_eV": {"r²SCAN": {"electrons": 1.294, "holes": -0.305}, "HSE06": {"electrons": 1.079, "holes": -0.608}, "dielectric-dependent hybrid": {"electrons": 1.07, "holes": -0.592}, "that hybrid with spin–orbit coupling": {"electrons": 0.702, "holes": -0.58}}, "calculated_alignment": "staggered (type II)", "layers": [{"material": "BaSn₀.₂₅Ti₀.₇₅O₃", "is_an_ordered_model_of_an_alloy": true, "strains_along_the_cell_vectors_in_the_plane_percent": [2.05, 2.05], "principal_strains_in_the_plane_percent": [2.05, 2.05], "strain_along_the_growth_percent": -1.35, "mean_bonds_A": {"Sn–O": 2.087, "Ti–O": 2.015}, "mean_B_O_B_angles_degrees": {"in the plane": 180.0, "across the plane": 180.0}, "electronic_permittivity_r2scan": 5.44, "share_of_exact_exchange": 0.184, "orbitals_of_the_edges_r2scan": {"valence": {"O 2p": 0.997}, "conduction": {"Ti 3d": 1.0}}, "gap_eV": {"r²SCAN": 2.135, "HSE06": 3.224, "dielectric-dependent hybrid": 3.365, "that hybrid with spin–orbit coupling": 3.362}, "structure_before_relaxing_A": {"symbols": ["O", "O", "O", "O", "O", "O", "O", "O", "O", "O", "O", "O", "Sn", "Ti", "Ti", "Ti", "Ba", "Ba", "Ba", "Ba"], "cell": [[5.814, 0.0, 0.0], [0.0, 5.814, 0.0], [0.0, 0.0, 7.959322]], "positions": [[1.30815, 1.59885, -0.198977], [4.21515, 1.30815, 0.198977], [1.59885, 4.50585, -0.198977], [4.50585, 4.21515, 0.198977], [0.290708, 0.0, 1.989831], [2.616292, 2.907, 1.989831], [1.30815, 1.59885, 4.178639], [4.21515, 1.30815, 3.780684], [1.59885, 4.50585, 4.178639], [4.50585, 4.21515, 3.780684], [-0.290708, 0.0, 5.969492], [3.197708, 2.907, 5.969492], [0.0, 0.0, 0.0], [2.907, 2.907, 0.0], [0.0, 0.0, 3.979661], [2.907, 2.907, 3.979661], [2.907, 0.0, 1.989831], [0.0, 2.907, 1.989831], [2.907, 0.0, 5.969492], [0.0, 2.907, 5.969492]]}, "structure_after_relaxing_A": {"symbols": ["O", "O", "O", "O", "O", "O", "O", "O", "O", "O", "O", "O", "Sn", "Ti", "Ti", "Ti", "Ba", "Ba", "Ba", "Ba"], "cell": [[5.814, 0.0, 0.0], [0.0, 5.814, 0.0], [-4.7e-05, 1.6e-05, 7.948345]], "positions": [[1.489804, 1.489791, 7.948325], [4.324189, 1.489827, 2.5e-05], [1.489764, 4.324189, 7.94832], [4.324149, 4.324225, 2e-05], [1.7e-05, 1e-05, 2.047693], [2.906942, 2.906997, 2.003694], [1.455127, 1.455171, 3.974197], [4.358868, 1.455085, 3.974146], [1.455085, 4.358931, 3.974199], [4.358826, 4.358844, 3.974147], [5.813936, 6e-06, 5.900651], [2.907011, 2.907019, 5.944651], [-0.0, 0.0, 0.0], [2.907, 2.907, 0.0], [-2.4e-05, 8e-06, 3.974172], [2.906976, 2.907008, 3.974172], [2.906979, -2e-06, 2.018211], [-1.6e-05, 2.907002, 2.018199], [2.906974, 1.8e-05, 5.930134], [-3.1e-05, 2.907013, 5.930146]]}}, {"material": "PbHfO₃", "is_an_ordered_model_of_an_alloy": false, "strains_along_the_cell_vectors_in_the_plane_percent": [0.0, 0.0], "principal_strains_in_the_plane_percent": [0.0, 0.0], "strain_along_the_growth_percent": -0.1, "mean_bonds_A": {"Hf–O": 2.089}, "mean_B_O_B_angles_degrees": {"in the plane": 159.4, "across the plane": 159.1}, "electronic_permittivity_r2scan": 5.77, "share_of_exact_exchange": 0.173, "orbitals_of_the_edges_r2scan": {"valence": {"O 2p": 0.765, "Pb 6s": 0.226}, "conduction": {"O 2s": 0.151, "O 2p": 0.065, "Hf 5s": 0.009, "Hf 6s": 0.007, "Hf 5d": 0.074, "Pb 6p": 0.692}}, "gap_eV": {"r²SCAN": 3.124, "HSE06": 3.696, "dielectric-dependent hybrid": 3.843, "that hybrid with spin–orbit coupling": 3.484}, "structure_before_relaxing_A": {"symbols": ["O", "O", "O", "O", "O", "O", "O", "O", "O", "O", "O", "O", "Hf", "Hf", "Hf", "Hf", "Pb", "Pb", "Pb", "Pb"], "cell": [[5.814, 0.0, 0.0], [0.0, 5.814, 0.0], [0.0, 0.0, 8.222]], "positions": [[1.30815, 1.59885, -0.205556], [4.21515, 1.30815, 0.205556], [1.59885, 4.50585, -0.205556], [4.50585, 4.21515, 0.205556], [0.290692, 0.0, 2.0555], [2.616308, 2.907, 2.0555], [1.30815, 1.59885, 4.316556], [4.21515, 1.30815, 3.905444], [1.59885, 4.50585, 4.316556], [4.50585, 4.21515, 3.905444], [-0.290692, 0.0, 6.1665], [3.197692, 2.907, 6.1665], [0.0, 0.0, 0.0], [2.907, 2.907, 0.0], [0.0, 0.0, 4.111], [2.907, 2.907, 4.111], [2.907, 0.0, 2.0555], [0.0, 2.907, 2.0555], [2.907, 0.0, 6.1665], [0.0, 2.907, 6.1665]]}, "structure_after_relaxing_A": {"symbols": ["O", "O", "O", "O", "O", "O", "O", "O", "O", "O", "O", "O", "Hf", "Hf", "Hf", "Hf", "Pb", "Pb", "Pb", "Pb"], "cell": [[5.814, 0.0, 0.0], [0.0, 5.814, 0.0], [0.0, 0.0, 8.213996]], "positions": [[1.283316, 1.622323, 7.927614], [4.190316, 1.284677, 0.286381], [1.623684, 4.529323, 7.927614], [4.530684, 4.191677, 0.286381], [0.377226, 0.03562, 2.053499], [2.529774, 2.94262, 2.053499], [1.283316, 1.622323, 4.393379], [4.190316, 1.284677, 3.820616], [1.623684, 4.529323, 4.393379], [4.530684, 4.191677, 3.820616], [5.436774, -0.03562, 6.160497], [3.284226, 2.87138, 6.160497], [0.0, -0.0, 0.0], [2.907, 2.907, 0.0], [0.0, -0.0, 4.106998], [2.907, 2.907, 4.106998], [2.946276, -0.061024, 2.053499], [-0.039276, 2.845976, 2.053499], [2.867724, 0.061024, 6.160497], [0.039276, 2.968024, 6.160497]]}}], "superlattice": {"thicknesses_A": {"BaSn₀.₂₅Ti₀.₇₅O₃": 21.9, "PbHfO₃": 26.7}, "atoms_held": [1, 3, 6, 8, 11, 14, 17, 20, 23, 26, 29, 31, 34, 36, 39, 42, 45, 48, 51, 53, 56, 59, 63, 66, 70, 73, 76, 79, 82, 85, 89, 92, 95, 98, 102, 105, 108, 111, 115, 118], "structure_before_relaxing_A": {"symbols": ["O", "O", "O", "O", "O", "O", "O", "O", "O", "O", "O", "O", "O", "O", "O", "O", "O", "O", "O", "O", "O", "O", "O", "O", "O", "O", "O", "O", "O", "O", "O", "O", "O", "Sn", "Sn", "Sn", "Ti", "Ti", "Ti", "Ti", "Ti", "Ti", "Ti", "Ti", "Ba", "Ba", "Ba", "Ba", "Ba", "Ba", "Ba", "Ba", "Ba", "Ba", "Ba", "O", "O", "O", "O", "O", "O", "O", "O", "O", "O", "O", "O", "O", "O", "O", "O", "O", "O", "O", "O", "O", "O", "O", "O", "O", "O", "O", "O", "O", "O", "O", "O", "O", "O", "O", "O", "O", "O", "O", "Hf", "Hf", "Hf", "Hf", "Hf", "Hf", "Hf", "Hf", "Hf", "Hf", "Hf", "Hf", "Hf", "Pb", "Pb", "Pb", "Pb", "Pb", "Pb", "Pb", "Pb", "Pb", "Pb", "Pb", "Pb", "Pb"], "cell": [[5.814, 0.0, 0.0], [0.0, 5.814, 0.0], [-0.000129, 4.4e-05, 48.553436]], "positions": [[1.489722, 1.489819, 48.553416], [1.489804, 1.489791, 7.948325], [1.489757, 1.489807, 15.89667], [4.324142, 1.489843, 7.94837], [4.324095, 1.489859, 15.896715], [1.489682, 4.324217, 48.553411], [1.489764, 4.324189, 7.94832], [1.489717, 4.324205, 15.896665], [4.324102, 4.324241, 7.948365], [4.324055, 4.324257, 15.89671], [1.7e-05, 1e-05, 2.047693], [5.81397, 2.6e-05, 9.996038], [5.813923, 4.2e-05, 17.944383], [2.906942, 2.906997, 2.003694], [2.906895, 2.907013, 9.952039], [2.906848, 2.907029, 17.900384], [1.455127, 1.455171, 3.974197], [1.45508, 1.455187, 11.922542], [1.455033, 1.455203, 19.870887], [4.358868, 1.455085, 3.974146], [4.358821, 1.455101, 11.922491], [4.358774, 1.455117, 19.870836], [1.455085, 4.358931, 3.974199], [1.455038, 4.358947, 11.922544], [1.454991, 4.358963, 19.870889], [4.358826, 4.358844, 3.974147], [4.358779, 4.35886, 11.922492], [4.358732, 4.358876, 19.870837], [5.813936, 6e-06, 5.900651], [5.813889, 2.2e-05, 13.848996], [2.907011, 2.907019, 5.944651], [2.906964, 2.907035, 13.892996], [2.906917, 2.907051, 21.841341], [0.0, 0.0, 0.0], [5.813953, 1.6e-05, 7.948345], [5.813906, 3.2e-05, 15.89669], [2.906953, 2.907016, 7.948345], [2.906906, 2.907032, 15.89669], [5.813976, 8e-06, 3.974172], [5.813929, 2.4e-05, 11.922517], [5.813882, 4e-05, 19.870862], [2.906976, 2.907008, 3.974172], [2.906929, 2.907024, 11.922517], [2.906882, 2.90704, 19.870862], [2.906979, 5.813998, 2.018211], [2.906932, 1.4e-05, 9.966556], [2.906885, 3e-05, 17.914901], [5.813984, 2.907002, 2.018199], [5.813937, 2.907018, 9.966544], [5.81389, 2.907034, 17.914889], [2.906974, 1.8e-05, 5.930134], [2.906927, 3.4e-05, 13.878479], [5.813969, 2.907013, 5.930146], [5.813922, 2.907029, 13.878491], [5.813875, 2.907045, 21.826836], [1.283187, 1.622367, 23.625066], [1.283187, 1.622367, 31.839062], [1.283187, 1.622367, 40.053058], [4.190187, 1.284721, 24.197829], [4.190187, 1.284721, 32.411825], [4.190187, 1.284721, 40.625821], [4.190316, 1.284677, 0.286381], [1.623555, 4.529367, 23.625066], [1.623555, 4.529367, 31.839062], [1.623555, 4.529367, 40.053058], [4.530555, 4.191721, 24.197829], [4.530555, 4.191721, 32.411825], [4.530555, 4.191721, 40.625821], [4.530684, 4.191677, 0.286381], [0.377097, 0.035664, 25.964947], [0.377097, 0.035664, 34.178943], [0.377097, 0.035664, 42.392939], [2.529645, 2.942664, 25.964947], [2.529645, 2.942664, 34.178943], [2.529645, 2.942664, 42.392939], [1.283187, 1.622367, 28.304827], [1.283187, 1.622367, 36.518823], [1.283187, 1.622367, 44.732819], [4.190187, 1.284721, 27.732064], [4.190187, 1.284721, 35.94606], [4.190187, 1.284721, 44.160056], [1.623555, 4.529367, 28.304827], [1.623555, 4.529367, 36.518823], [1.623555, 4.529367, 44.732819], [4.530555, 4.191721, 27.732064], [4.530555, 4.191721, 35.94606], [4.530555, 4.191721, 44.160056], [5.436645, 5.778424, 21.857949], [5.436645, 5.778424, 30.071945], [5.436645, 5.778424, 38.285941], [5.436645, 5.778424, 46.499937], [3.284097, 2.871424, 30.071945], [3.284097, 2.871424, 38.285941], [3.284097, 2.871424, 46.499937], [5.813871, 4.4e-05, 23.911448], [5.813871, 4.4e-05, 32.125444], [5.813871, 4.4e-05, 40.33944], [2.906871, 2.907044, 23.911448], [2.906871, 2.907044, 32.125444], [2.906871, 2.907044, 40.33944], [2.907, 2.907, 0.0], [5.813871, 4.4e-05, 28.018446], [5.813871, 4.4e-05, 36.232442], [5.813871, 4.4e-05, 44.446438], [2.906871, 2.907044, 28.018446], [2.906871, 2.907044, 36.232442], [2.906871, 2.907044, 44.446438], [2.946147, 5.75302, 25.964947], [2.946147, 5.75302, 34.178943], [2.946147, 5.75302, 42.392939], [5.774595, 2.84602, 25.964947], [5.774595, 2.84602, 34.178943], [5.774595, 2.84602, 42.392939], [2.867595, 0.061068, 21.857949], [2.867595, 0.061068, 30.071945], [2.867595, 0.061068, 38.285941], [2.867595, 0.061068, 46.499937], [0.039147, 2.968068, 30.071945], [0.039147, 2.968068, 38.285941], [0.039147, 2.968068, 46.499937]]}, "structure_after_relaxing_A": {"symbols": ["O", "O", "O", "O", "O", "O", "O", "O", "O", "O", "O", "O", "O", "O", "O", "O", "O", "O", "O", "O", "O", "O", "O", "O", "O", "O", "O", "O", "O", "O", "O", "O", "O", "Sn", "Sn", "Sn", "Ti", "Ti", "Ti", "Ti", "Ti", "Ti", "Ti", "Ti", "Ba", "Ba", "Ba", "Ba", "Ba", "Ba", "Ba", "Ba", "Ba", "Ba", "Ba", "O", "O", "O", "O", "O", "O", "O", "O", "O", "O", "O", "O", "O", "O", "O", "O", "O", "O", "O", "O", "O", "O", "O", "O", "O", "O", "O", "O", "O", "O", "O", "O", "O", "O", "O", "O", "O", "O", "O", "Hf", "Hf", "Hf", "Hf", "Hf", "Hf", "Hf", "Hf", "Hf", "Hf", "Hf", "Hf", "Hf", "Pb", "Pb", "Pb", "Pb", "Pb", "Pb", "Pb", "Pb", "Pb", "Pb", "Pb", "Pb", "Pb"], "cell": [[5.814, 0.0, 0.0], [0.0, 5.814, 0.0], [-0.000129, 4.4e-05, 48.553436]], "positions": [[1.456164, 1.437278, 48.428169], [1.489804, 1.489791, 7.948325], [1.488644, 1.48477, 15.89218], [4.324142, 1.489843, 7.94837], [4.326184, 1.491439, 15.898955], [1.446465, 4.372892, 48.427046], [1.489764, 4.324189, 7.94832], [1.489126, 4.325113, 15.887174], [4.324102, 4.324241, 7.948365], [4.32542, 4.319734, 15.894439], [0.070924, -0.025337, 2.052833], [5.81397, 2.6e-05, 9.996038], [5.786642, -0.012816, 17.94213], [2.840956, 2.859507, 2.059248], [2.906895, 2.907013, 9.952039], [2.864937, 2.911962, 17.879628], [1.407933, 1.396774, 4.018022], [1.45508, 1.455187, 11.922542], [1.382586, 1.395131, 19.881447], [4.418688, 1.384524, 3.970187], [4.358821, 1.455101, 11.922491], [4.280451, 1.498087, 19.834298], [1.504908, 4.296977, 4.011281], [1.455038, 4.358947, 11.922544], [1.386575, 4.393711, 19.895919], [4.296621, 4.283567, 3.970398], [4.358779, 4.35886, 11.922492], [4.282139, 4.307985, 19.851396], [5.803142, -0.044093, 5.912336], [5.813889, 2.2e-05, 13.848996], [2.914317, 2.877027, 5.975617], [2.906964, 2.907035, 13.892996], [2.945619, 2.795008, 21.800492], [-0.014298, 0.016929, -0.03996], [5.813953, 1.6e-05, 7.948345], [5.82087, -0.000889, 15.897041], [2.906953, 2.907016, 7.948345], [2.914526, 2.910734, 15.891303], [5.828921, 0.18504, 3.975197], [5.813929, 2.4e-05, 11.922517], [6.012103, -0.001363, 19.881853], [2.891968, 3.080551, 4.00493], [2.906929, 2.907024, 11.922517], [3.078148, 2.933637, 19.852153], [2.911257, 5.851296, 2.035962], [2.906932, 1.4e-05, 9.966556], [2.949459, 0.007529, 17.891084], [5.806045, 2.95931, 2.035144], [5.813937, 2.907018, 9.966544], [5.858778, 2.902979, 17.883243], [2.912434, 0.042417, 5.962822], [2.906927, 3.4e-05, 13.878479], [5.807397, 2.945862, 5.963405], [5.813922, 2.907029, 13.878491], [5.880937, 2.942987, 21.816631], [1.281828, 1.626413, 23.868057], [1.283187, 1.622367, 31.839062], [1.305066, 1.605994, 40.06598], [4.186052, 1.259917, 23.966195], [4.190187, 1.284721, 32.411825], [4.212398, 1.303925, 40.598704], [4.391378, 1.481591, 0.037075], [1.645547, 4.539025, 23.690981], [1.623555, 4.529367, 31.839062], [1.628862, 4.529479, 40.050112], [4.56667, 4.158279, 24.037637], [4.530555, 4.191721, 32.411825], [4.538517, 4.189172, 40.587602], [4.350588, 4.380058, 0.107472], [0.320356, -0.17989, 25.961515], [0.377097, 0.035664, 34.178943], [0.358442, -0.096952, 42.380518], [2.6398, 3.103474, 25.962122], [2.529645, 2.942664, 34.178943], [2.59385, 3.054826, 42.380334], [1.284187, 1.631735, 28.21976], [1.283187, 1.622367, 36.518823], [1.230731, 1.674733, 44.629036], [4.18122, 1.270973, 27.768907], [4.190187, 1.284721, 35.94606], [4.147066, 1.23076, 44.273573], [1.659312, 4.558038, 28.281354], [1.623555, 4.529367, 36.518823], [1.72812, 4.618941, 44.613188], [4.58295, 4.152567, 27.803505], [4.530555, 4.191721, 35.94606], [4.6164, 4.112163, 44.218662], [5.611488, 5.8262, 21.794309], [5.473468, 5.719476, 30.068962], [5.436645, 5.778424, 38.285941], [5.570977, 5.624196, 46.470117], [3.282593, 2.941453, 30.073896], [3.284097, 2.871424, 38.285941], [3.186115, 3.078297, 46.462924], [5.857267, 0.011031, 23.905472], [5.813871, 4.4e-05, 32.125444], [5.796145, 0.020307, 40.32165], [2.899895, 2.905561, 23.897336], [2.906871, 2.907044, 32.125444], [2.915759, 2.890477, 40.315971], [2.904926, 2.889059, -0.030945], [5.787074, 0.032796, 28.026037], [5.813871, 4.4e-05, 36.232442], [5.821985, 0.027535, 44.421653], [2.924332, 2.889676, 28.027801], [2.906871, 2.907044, 36.232442], [2.875777, 2.857149, 44.419533], [2.829401, 5.651969, 25.908777], [2.946147, 5.75302, 34.178943], [2.846323, 5.624504, 42.401622], [5.802746, 3.033403, 25.952118], [5.774595, 2.84602, 34.178943], [5.752652, 2.97666, 42.37228], [3.135931, 0.176177, 21.759195], [2.838, -0.006816, 30.05971], [2.867595, 0.061068, 38.285941], [2.895858, -0.156385, 46.503085], [0.006704, 3.038122, 30.048681], [0.039147, 2.968068, 38.285941], [-0.124917, 3.069693, 46.496397]]}}, "run_times": ["r²SCAN relaxation of a strained layer in the DFT code, 4 runs (20 atoms): 68 to 178 s each on 16 vCPUs (AMD EPYC, Intel Xeon).", "r²SCAN bands and permittivity of a strained layer in the DFT code (20 atoms): 366 s on 16 vCPUs (Intel Xeon).", "r²SCAN, HSE06, dielectric-dependent hybrid and spin–orbit levels of a strained layer in the DFT code, 2 runs (20 atoms): 195 to 205 s each on 16 vCPUs (AMD EPYC, Intel Xeon).", "r²SCAN bands and permittivity of a strained layer in the DFT code (20 atoms): 128 s on 16 vCPUs (Intel Xeon).", "r²SCAN relaxation of the superlattice (120 atoms): 526 s on 16 vCPUs (Intel Xeon)."]}